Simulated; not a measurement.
{"formula": "AgTe", "space_group": "Pnma", "property": "the band gap as a Kohn–Sham gap plus an explicit derivative discontinuity", "method": {"name": "the GLLB-SC potential, starting from the crystal as relaxed in r²SCAN+rVV10", "program": "GPAW 26.7.0", "run_in": "GLLB-SC", "in_general": "Kuisma and colleagues' potential (2010) models exact exchange, and jumps when an electron is added. It runs self-consistently on the ground state's structure, in any antiferromagnetic order, without spin–orbit coupling. Against measured gaps (Tran and Blaha's list, 2017), at measured cells, ours err by 0.35 eV without bias for 29 common s–p semiconductors. They average 0.8 eV too high for 19 wide-gap insulators, and 0.9 too low for four copper(I) compounds. GPAW gives the levels and the discontinuity, and our own scripts find the band edges. Any check in JDFTx uses pseudopotentials from an atomic solver of our own, since it can't read GPAW's files."}, "values": {"band_gap_in_GLLB-SC_in_eV": 0.71, "excess_of_the_least_direct_gap_over_the_band_gap_in_GLLB-SC_in_eV": 0.03}, "structure": {"cell": {"a": 19.889, "b": 8.942, "c": 4.656}, "sites": [["Ag", "4c", 0.0579, 0.25, 0.2106], ["Ag", "4c", 0.3457, 0.25, 0.2152], ["Ag", "8d", 0.0688, 0.0039, 0.6088], ["Te", "4c", 0.2402, 0.25, 0.8106], ["Te", "4c", 0.4747, 0.25, 0.7989], ["Te", "8d", 0.1586, 0.0227, 0.069]], "relaxed_in": "r²SCAN+rVV10", "starting_structure": "a measured one from the Crystallography Open Database"}, "notes_on_the_results": {"notes": ["Band gap in GLLB-SC, by GPAW, on the structure that r²SCAN+rVV10 gave: 0.71 eV, indirect, from a point near k = (0, 0, 0.11) to Γ. At their nearest, the two edges' k-points lie 0.15 Å⁻¹ apart. The least direct gap is 0.74 eV, at Γ. Here k is in the reciprocal axes of the conventional cell.", "The Kohn–Sham levels lie 0.50 eV apart, and the derivative discontinuity raises the empty ones by 0.21 eV.", "Band gap in r²SCAN+rVV10 itself, by our DFT code in the ground state: 0.54 eV, indirect, from a point near k = (0, 0, 0.11) to Γ."]}, "run_times": {"this_calculation": ["GPAW, GLLB-SC ground state and band-edge search (32 atoms, 30 k-points): 31 min on 32 vCPUs (Intel Xeon)."]}}